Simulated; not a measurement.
{"formula": "Ca3BiBr3", "space_group": "Pm-3m", "property": "effective masses", "method": {"name": "r²SCAN+rVV10 without spin–orbit coupling or phonons, as the bare bands' conductivity masses, averaged over each edge's carriers at 300 K", "program": "The DFT code and BoltzTraP2 26.3.1", "known_error": "Without spin–orbit coupling, masses in compounds of Tl, Pb, Bi, Po or At can be far off, and in our tests on two lead chalcogenides were about four times the measured ones or more."}, "notes": ["The distance to the next band is the least at one k-point, among the states within 0.1 eV of the edge.", "Spin–orbit coupling on its heavy atoms can change the masses markedly.", "Spin–orbit coupling splits a degenerate valence top, and in our tests on nine cubic crystals made the holes' density-of-states mass 1.8 times lighter.", "The remaining notes are on the crystal's structure and ground state.", "Without spin–orbit coupling, the gap in r²SCAN+rVV10 of a compound of Pb, Bi or Po can be far wider than the real one, as it is in PbTe and Bi₂Te₃.", "With spin–orbit coupling a gap in r²SCAN+rVV10 is usually too narrow, so it needn't be nearer the real one than the gap without."], "structure": {"cell": {"a": 6.11}, "sites": [["Ca", "3c", 0, 0.5, 0.5], ["Bi", "1b", 0.5, 0.5, 0.5], ["Br", "3d", 0.5, 0, 0]], "relaxed_in": "r²SCAN+rVV10", "starting_structure": "a calculated one, made by putting other elements into a structure from the Materials Project or the Crystallography Open Database and relaxing it with the learned potential PET-OMat"}, "values": {"electron_mass_mₑ": 0.53, "electron_density_of_states_mass_mₑ": 1.3, "effective_density_of_conduction_states_at_300_K_per_cm3": 3.6e+19, "conduction_bottom_at": "Γ", "distance_to_the_next_conduction_band_eV": 0.0, "hole_mass_mₑ": 0.47, "hole_density_of_states_mass_mₑ": 0.91, "effective_density_of_valence_states_at_300_K_per_cm3": 2.2e+19, "valence_top_at": "Γ", "distance_to_the_next_valence_band_eV": 0.0}, "ground_state": {"method": "r²SCAN+rVV10", "program": "dft", "energy_above_hull_meV_per_atom": 19, "magnetic_order": "none"}, "notes_on_the_results": {"notes": ["Three bands meet at the conduction bottom, to within 5 meV.", "Three bands meet at the valence top, to within 5 meV."]}, "run_times": {"this_property": ["r²SCAN+rVV10 single point with band energies, 4 runs (7 atoms, 54 k-points): from 9 s (bands at 71 k-points) to 14 s (bands at 57 k-points) on 4 vCPUs (Intel Xeon), summing to 46 s.", "r²SCAN+rVV10 single point with band energies, 2 runs (7 atoms, 54 k-points, bands at 320 k-points): 11 to 12 s each on 16 vCPUs (Intel Xeon).", "BoltzTraP2, band interpolation and Boltzmann transport (7 atoms, 6 bands, 210 irreducible k-points): 10 s on 4 vCPUs (Intel Xeon).", "Together these used 9.9 vCPU-minutes."]}}